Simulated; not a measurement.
{"series": "SiHCH2CHCH2* → CH2CHCH2* + SiH*, on the clean faces of conductors", "what_changes": "the face", "about": "These values are gathered from the members' own records, and the series may have further members that aren't given here. A pair of members is compared in the methods that have both. The methods disagree on it if two put it in opposite orders, each by more than any stated margin, and it's otherwise too close to tell if one is within that margin. Signs are counted likewise. A percentage is null where the mean size is within the margin. Agreement between methods doesn't show that they're right.", "quantities": [{"quantity": "the reaction's energy, in eV", "methods_and_checks": ["Plane-wave PAW DFT. rev-vdW-DF2 made the structures and vibrations, from starts that learned potentials proposed, and r²SCAN+rVV10, optB88-vdW and RPBE are single points on those structures. optB88-vdW is close kin to rev-vdW-DF2, so their agreement shows little, and RPBE has no dispersion, so it binds large fragments too weakly. A star marks what is adsorbed. Each fragment is alone in its cell on a clean face, where a film that grows is crowded and rough. Energies are electronic, with no zero-point energy unless they say so. Against 9 binding energies of H, O and small molecules on Ru, Rh and Ir, derived from measurements, the mean absolute error was 0.33 eV (29% of the mean size) in rev-vdW-DF2, 0.49 (43%) in r²SCAN+rVV10, 0.33 (29%) in optB88-vdW and 0.29 (25%) in RPBE. In rev-vdW-DF2, all of them were too strong. RPBE's error is mostly that of NH₃ and two alkanes, which it binds too weakly or not at all. In rev-vdW-DF2, 7 differences between them of over 0.2 eV (0.61 on average) were 25% off, and 100% had the right sign. So rev-vdW-DF2 missed our pass mark (0.2 eV and 25%, with differences under 50% off and 85% right in sign). Trends between faces are barely tested. No measured case had a halogen, a precursor or a large ligand, or was on Mo or a compound."], "members": [{"member": "CoSi(100)", "rev-vdW-DF2": 0.33, "r²SCAN+rVV10": 0.37, "optB88-vdW": 0.29, "RPBE": 0.32}, {"member": "CoSi₂(110)", "note": "SiHCH2CHCH2* moves an atom of the slab by 0.8 Å, so it doesn't simply lie on the face as that was cut.", "rev-vdW-DF2": 0.02, "r²SCAN+rVV10": -0.27, "optB88-vdW": 0.26, "RPBE": -0.09}, {"member": "CoSi₂(111)", "rev-vdW-DF2": -0.05, "r²SCAN+rVV10": -0.32, "optB88-vdW": 0.11, "RPBE": -0.22}, {"member": "IrSi(011)", "rev-vdW-DF2": 0.15, "r²SCAN+rVV10": 0.19, "optB88-vdW": 0.1, "RPBE": -0.12}, {"member": "MnP-type RhSi(011)", "rev-vdW-DF2": 0.31, "r²SCAN+rVV10": 0.33, "optB88-vdW": 0.31, "RPBE": 0.07}, {"member": "NiSi(010)", "rev-vdW-DF2": 0.01, "r²SCAN+rVV10": -0.06, "optB88-vdW": 0.08, "RPBE": 0.02}, {"member": "NiSi(111)", "note": "SiHCH2CHCH2* moves an atom of the slab by 1.12 Å, so it doesn't simply lie on the face as that was cut.", "rev-vdW-DF2": -0.82, "r²SCAN+rVV10": -1.01, "optB88-vdW": -0.77, "RPBE": -0.76}, {"member": "NiSi₂(111)", "rev-vdW-DF2": 0.38, "r²SCAN+rVV10": 0.47, "optB88-vdW": 0.34, "RPBE": 0.34}, {"member": "PtSi(011)", "rev-vdW-DF2": 0.27, "r²SCAN+rVV10": 0.29, "optB88-vdW": 0.35, "RPBE": 0.31}, {"member": "δ-Ni₂Si(100)", "rev-vdW-DF2": 0.06, "r²SCAN+rVV10": 0.0, "optB88-vdW": 0.07, "RPBE": -0.01}]}, {"quantity": "the barrier, as the rise from the reactants to the highest of them, the top and the products, in eV"}]}